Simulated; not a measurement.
{"formula": "Al2SiTe", "space_group": "I-42d", "property": "point defect", "of": {"defect": "B on Si's site"}, "method": {"name": "HSE06 supercell at one k-point, with the atoms held where r²SCAN+rVV10 left them after a search in PBEsol, and corrected for its size", "program": "VASP 6.6.1, with our DFT code for the band gap and the permittivities, and pydefect 0.10.1 for the correction"}, "notes": ["Charges from +1 to −1 were calculated, in a supercell of 48 atoms whose images lie 11.1 Å apart. There, at one mean-value k-point, away from Γ, VASP relaxed seven defect structures with PBEsol, and then, with r²SCAN+rVV10, the best at each charge that the defect held. A relaxation stops, often at its first step in the second functional, once it is predicted to gain under 4 meV more in the first or 8 meV in the second, and that gain is counted. One that runs out of steps may have up to 50 meV left. The size correction (after Kumagai and Oba) uses a static permittivity of 11.5 to 12.1 by axis.", "Only the nearest neighbours are listed, so longer bonds may be left out.", "A shallow level's depth isn't the hybrid's own, since the model takes its mass and permittivity from the study in r²SCAN.", "The remaining notes are on the crystal's structure and ground state.", "The gap in r²SCAN+rVV10 is typically 20 to 30% too narrow, by our tests.", "With spin–orbit coupling a gap in r²SCAN+rVV10 is usually too narrow, so it needn't be nearer the real one than the gap without."], "caution": "Some of these results are doubtful; see the notes after them.", "values": {"host_band_gap_eV": 1.58, "stable_charges": [0, -1], "transition_levels": [{"charges": "0/-1", "above_valence_band_eV": 0.04, "below_conduction_band_eV": 1.54, "kind": "shallow acceptor"}]}, "structure": {"cell": {"a": 5.941, "c": 11.883}, "sites": [["Al", "8d", 0.2047, 0.25, 0.125], ["Si", "4a", 0, 0, 0], ["Te", "4b", 0, 0, 0.5]], "relaxed_in": "r²SCAN+rVV10", "starting_structure": "a calculated one from the Alexandria database"}, "ground_state": {"method": "r²SCAN+rVV10", "program": "our DFT code", "energy_above_hull_meV_per_atom": 41, "magnetic_order": "none"}, "notes_on_the_results": {"notes": ["VASP then ran HSE06 on two of the defect's structures and on the perfect cell, with the atoms held. Those are the states that were stable in r²SCAN or might become so, and the hybrid hasn't tested any other charge. The valence-band top is the perfect cell's highest level, moved by r²SCAN's step from its k-point to the true top, and the gap of 1.6 eV is HSE06's by our DFT code. These values leave out spin–orbit coupling, which narrows the ground state's gap by 0.12 eV.", "As the Fermi level rises through the gap, the defect's charge goes from 0 to −1. (0/−1) is shallow: no deeper state of its hole was found, and a hydrogen-like model with a calculated band mass of 0.46 free-electron masses binds it by roughly 0.044 eV. No positive state was found to be stable in the gap.", "Counting from the valence-band top, the study from r²SCAN+rVV10's energies, in the same gap, has (0/−1) shallow, about 0.044 eV from the valence-band top by a hydrogen-like model.", "At a charge of −1, it has 4 Al at 2.09 Å, where Si had 4 Al at 2.43 Å.", "In HSE06 some of the charge is in a band at a charge of 0, so that state is left out.", "These further numbers aren't settled. A state at a charge of 0 isn't counted, since some of the charge is in a band. If it is counted, then by HSE06's own states, at 0 and −1, (0/−1) lies 0.12 eV above the valence-band top. The energy of so spread a hole depends on the cell. At its one k-point, the perfect crystal's highest filled level lies 0.21 eV below the valence-band top, and the hole gains up to 0.10 eV by exchange with itself."], "on_the_method": {"known_error": "Only two deep acceptors' levels were checked, which were 0.06 and 0.13 eV deeper than measured."}}, "run_times": {"this_property": ["Our DFT code, r²SCAN single point, 2 runs (8 atoms): 4 s (75 k-points) and 9 s (200 k-points) on 4 vCPUs.", "Our DFT code, r²SCAN single point with band energies, 3 runs (8 atoms, 75 k-points): from 5 s (bands at 6 k-points) to 8 s (bands at 22 k-points) on 4 vCPUs, summing to 20 s.", "Our DFT code, HSE06 single point with band energies (8 atoms, 75 k-points, bands at 3 k-points): 58 s on 16 vCPUs (AMD EPYC).", "Our DFT code, r²SCAN single point with band energies (8 atoms, 5×5×5 k-mesh, bands at 4 k-points): 7 s on 4 vCPUs (AMD EPYC).", "Our DFT code, r²SCAN DFPT Γ-point phonons, permittivity and Born charges with their ground state (8 atoms, 147 k-points, 8×8×8 k-mesh for the density and further k-points of its own for the field's response): 28 s on 16 vCPUs (AMD EPYC).", "pydefect, finite-size charge corrections, 7 runs: 2 to 3 s each on 4 vCPUs, summing to 15 s.", "Its runs, timed or not, include those on the perfect crystal, and the semilocal search for the defect's structures."]}}